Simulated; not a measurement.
{"formula": "Ba2Au2In", "space_group": "C2/c", "property": "electric field gradients and quadrupole couplings", "method": {"name": "r²SCAN", "program": "dft", "known_error": "These runs use's own PAW data, which differ from the ground state's."}, "notes": ["The gradients are for atoms at rest. Vzz is the tensor's principal value of largest size. A coupling is the size of eQVzz/h, for the isotope's tabulated quadrupole moment Q (Stone, IAEA, INDC(NDS)-0833, 2021).", "Spin–orbit coupling is left out, which can move the gradients at and beside Au and In. In our tests it moved some heavy elements' by next to nothing, and Bi's in Bi₂Se₃ by over half."], "caution": "Some of these results are doubtful; see the notes after them.", "structure": {"cell": {"a": 11.301, "b": 6.335, "c": 8.859, "beta": 104.93}, "sites": [["Ba", "8f", 0.1486, 0.1473, 0.1464], ["Au", "8f", 0.1376, 0.363, 0.4939], ["In", "4e", 0, 0.641, 0.25]], "relaxed_in": "r²SCAN", "starting_structure": "a calculated one, made by putting other elements into a structure from the Materials Project or the Crystallography Open Database and relaxing it with the learned potential PET-OMat"}, "values": {"sites": {"Ba": {"Vzz_1e21_V_per_m2": 7.12, "asymmetry": 0.93, "isotope": "137Ba", "quadrupole_coupling_size_MHz": 40.6, "highest_NQR_line_MHz": 23.1}, "Au": {"Vzz_1e21_V_per_m2": 34.0, "asymmetry": 0.26, "Vzz_axis": "at 90° to its shortest bond (to Au)", "isotope": "197Au", "quadrupole_coupling_size_MHz": 449, "highest_NQR_line_MHz": 227}, "In": {"Vzz_1e21_V_per_m2": 4.09, "asymmetry": 0.1, "isotope": "115In", "quadrupole_coupling_size_MHz": 76.4, "highest_NQR_line_MHz": 12.7}}}, "ground_state": {"method": "r²SCAN", "program": "dft", "energy_above_hull_meV_per_atom": 28, "magnetic_order": "none"}, "notes_on_the_results": {"notes": ["By Löwdin's projections in the DFT code, Au's d orbitals hold 9.69 electrons, and dxy + dx²−y² − (dxz + dyz)/2 − dz² is 0.00, with z along the axis of Vzz. These counts move charge from anions to cations, so they compare only between sites with like neighbours, and to about 0.03 electron. A positive imbalance makes Vzz more positive, but uneven p orbitals, which aren't counted, often outweigh it.", "The gradient at Au is less sure than the known error says. Those of linear gold(I) were 11 to 38% too small, and those of square-planar gold(III) up to 1.9 mm/s off, most of all where the measured one is near zero.", "At Ba and In, a coarser mesh of k-points may change the gradient by up to a quarter, or by 0.04 × 10²¹ V/m² where it is small.", "Where the asymmetry is near 1, Vzz's sign and axis say little."]}, "run_times": {"this_property": ["r²SCAN single point with electric field gradients (10 atoms, 1,280 k-points): 39 s on 16 vCPUs (Intel Xeon).", "r²SCAN single point with electric field gradients on a coarser k-mesh as a check (10 atoms, 675 k-points): 2.4 min on 4 vCPUs (Intel Xeon).", "r²SCAN single point (10 atoms, 300 k-points): 15 s on 16 vCPUs (AMD EPYC).", "Together these used 24 vCPU-minutes."]}}